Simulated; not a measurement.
{"material": "amorphous La₂Si₂O₇", "defect": "interstitial O", "method": "These results are calculated by density functional theory, in the hybrid HSE06 unless a key names another functional. The film is modelled by 6 periodic cells, with no surface, which were chosen from 8 for a low energy, a wide gap and few dangling bonds. First the learned potential PET-MAD-S 1.6 quenched them from the melt at about 70 K/ps, with springs to keep hot anions from pairing. r²SCAN then aged each by keeping whichever of over 100 local disturbances lowered it, and r²SCAN+rVV10 relaxed it to zero stress. Plain r²SCAN then relaxed its atoms once more. Each site is a random hollow of a cell. The film only relaxes about the defect, and isn't melted or annealed with it. The search can move the defect by a bond or more, and to another place at each charge. Our plane-wave PAW DFT code relaxed each charge at fixed volume and spin, first in r²SCAN (500 eV) from distorted starts and from the neighbouring charges' structures, and then in HSE06 (450 eV) from the best of those, and at some sites also from the bond that two holes make in the cell with nothing added, at Γ. Spin–orbit coupling and zero-point motion are left out. Charged cells have Kumagai and Oba's correction, and vertical levels that of Gake et al., both in our own code, with the film's dielectric constants from perturbation theory in r²SCAN, at Γ in one to three of its cells. A carrier that is trapped away from the defect gets a point charge of its own, even in a neutral cell. Where such a neutral has one pair and no spin, the defect's point charge is shifted by the dipole of the ions' moves. With a distant carrier the correction is rough, and can be off by more than the error stated below.", "known_error": "In our tests, mostly on vacancies, H and main-group guests in oxides and nitrides, a site's thermodynamic level in HSE06 moved by 0.05 eV in VASP at the same structures (root mean square), by 0.2 in a cell four times as large, and by 0.2 with 60% more starts, which moved a mean of six sites by 0.1. Most hardly moved, and a few by 1 eV or more. Those starts moved HSE06's vertical levels by 0.4 eV, and formation energies in both HSE06 and r²SCAN by 0.2, apart from two sites in Si₃N₄. Where we compared them, HSE06's gaps of such cells lay from about 1.5 eV under measured ones (SiO₂ and AlN) to about 1 over (Nb₂O₅), so whether a level near an edge is in a real film's gap isn't settled.", "check_against_measurements": "In HSE06, eleven vertical levels in amorphous oxides were 0.9 eV from measured absorption, photoemission and detrapping energies (root mean square), which misses our bar of 0.6, though an absorption also has the attraction that these leave out. The error in a change was 1.2 eV, against 2.1 for predicting none. HSE06's thermodynamic levels in two silicate glasses failed against redox potentials in melts: under 80% of pairs were in order, and changes were worse than predicting none. A melt compensates each charge and these cells don't, and the errors follow the defect's charge, by about 1 eV for each unit.", "definitions": "A level is the Fermi level at which two relaxed charges are equal in energy, whatever barrier lies between them. A vertical level keeps the atoms of its first charge, and has no attraction between electron and hole. Each method's edges are its own highest filled and lowest empty levels of the same cell with nothing added. They can be tail states, and they and the film's own traps can lie on the miscoordinated atoms that a fast quench leaves. U is the level at which a charge gains an electron less that at which it loses one. It is given only at sites where every carrier is on or beside the defect, so its mean needn't be the difference of the mean levels. A carrier counts as spread if under about half of it lies in a sphere of 15 atoms' volume. So small a cell can't hold a shallow, hydrogen-like state. A state with no unpaired electron is spin-restricted. Each method has its own state of each charge, which is the lowest that it found before any correction, except that one with a spread carrier has to be 0.7 eV lower to count, and one with a carrier trapped elsewhere 0.5 eV. Charges that weren't tried can be lower, as the film itself can trap further carriers. A bond is any contact within 0.45 Å of the covalent radii's sum that no third atom bridges at over 80°. But two cations, or two anions, that have two N or O neighbours in common count as bonded only if they share a filled orbital near the gap. Formation energies have the Fermi level at the method's own valence edge, and exchange atoms with O₂ molecules. They leave out what the glass itself gained, where undoing the defect shows a gain. An atom's spin or share is that in its Voronoi cell. Where a state lists contacts between the film's cations, two that have an N or O neighbour in common appear only if they share a filled orbital near the gap. A real bond can be missing from that list.", "charges_tried": ["+1", "0", "−1", "−2"], "site": "5 of 6", "place_angstrom": [4.68, 7.82, 3.71], "the_host_cells_atoms_by_number_of_bonds_in_r2scan": {"La": {"7": 4, "8": 13, "9": 3}, "O": {"2": 2, "3": 37, "4": 31}, "Si": {"4": 20}}, "structure_before_relaxing_made_from_the_r2scan_host": {"lattice_angstrom": [[11.786, 0.058, 0.11], [0.051, 11.281, -0.24], [0.107, -0.241, 11.636]], "positions_angstrom": {"La1": [4.78, 4.21, 3.66], "La2": [4.64, 8.33, 8.77], "La3": [4.33, 10.48, 3.99], "La4": [0.31, 7.92, 4.21], "La5": [5.18, 3.74, 9.41], "La6": [7.48, 11.22, 8.01], "La7": [5.59, -0.11, 11.48], "La8": [0.71, 4.44, 2.29], "La9": [8.58, 6.7, 8.09], "La10": [9.68, 0.58, 11.57], "La11": [11.52, 8.8, 8.54], "La12": [2.45, 5.19, 6.98], "La13": [11.77, 4.0, 9.86], "La14": [10.41, 7.96, 0.88], "La15": [6.3, 6.34, 0.72], "La16": [2.99, 0.35, 8.51], "La17": [12.07, 11.17, 2.31], "La18": [8.87, 5.41, 3.88], "La19": [8.49, 3.2, 6.7], "La20": [7.99, 10.57, 2.6], "O21": [4.79, 10.36, 1.65], "O22": [6.49, 4.02, 1.76], "O23": [2.78, 7.4, 10.29], "O24": [6.23, 8.9, 3.96], "O25": [8.56, 5.87, 1.37], "O26": [8.06, 9.65, 6.59], "O27": [0.55, 6.13, 5.84], "O28": [2.44, 9.76, 0.33], "O29": [11.92, 0.78, 7.49], "O30": [6.97, 8.13, 9.32], "O31": [4.5, 5.45, 10.89], "O32": [4.48, 1.74, 5.13], "O33": [2.77, 1.44, 0.52], "O34": [9.53, 3.14, 4.54], "O35": [11.97, 8.89, 2.26], "O36": [10.41, 8.49, 6.34], "O37": [2.8, 3.29, 2.46], "O38": [3.59, 2.59, 7.53], "O39": [2.21, 9.66, 9.34], "O40": [0.2, 4.15, 7.41], "O41": [1.77, 1.69, 9.85], "O42": [11.02, 6.5, 8.27], "O43": [6.56, 6.21, 3.85], "O44": [0.2, 0.73, 0.2], "O45": [4.75, 5.94, 8.18], "O46": [3.5, 8.15, 1.96], "O47": [9.35, 1.18, 7.39], "O48": [9.44, 8.17, 9.94], "O49": [12.16, 8.43, 10.85], "O50": [7.64, 8.42, 0.37], "O51": [4.57, 5.13, 5.78], "O52": [6.71, 3.13, 4.75], "O53": [9.6, 1.11, 2.65], "O54": [2.24, 4.91, 9.64], "O55": [4.41, 5.82, 2.05], "O56": [9.76, 5.34, 6.28], "O57": [11.77, 2.39, 3.24], "O58": [9.77, 10.25, 0.97], "O59": [2.67, 7.62, 7.2], "O60": [8.24, 7.52, 5.2], "O61": [10.84, 5.45, 0.23], "O62": [4.05, 9.81, 6.74], "O63": [7.81, 10.37, 10.43], "O64": [10.66, 1.94, 9.59], "O65": [0.79, 3.28, 0.23], "O66": [5.9, 7.36, 6.23], "O67": [2.18, 6.11, 0.66], "O68": [10.77, 6.39, 3.15], "O69": [6.58, 1.52, 6.77], "O70": [6.47, 0.42, 4.32], "O71": [4.89, 1.89, 2.09], "O72": [7.13, 4.95, 10.31], "O73": [6.96, 5.07, 7.14], "O74": [2.68, 8.84, 4.7], "O75": [7.47, 2.58, 9.24], "O76": [2.68, 0.6, 3.01], "O77": [1.42, 9.88, 6.72], "O78": [2.5, 3.5, 5.28], "O79": [9.9, 3.74, 2.1], "O80": [10.26, 10.76, 8.91], "O81": [7.21, 1.38, 1.05], "O82": [5.1, -0.34, 9.29], "O83": [2.03, 6.26, 3.23], "O84": [5.51, 2.39, 11.3], "O85": [0.24, 10.82, 4.57], "O86": [9.04, 3.42, 11.34], "O87": [2.29, 0.83, 6.03], "O88": [9.29, 4.47, 8.9], "O89": [9.38, 9.58, 4.1], "O90": [4.91, 8.66, 11.22], "Si91": [6.12, 2.6, 1.15], "Si92": [6.63, 7.56, 4.73], "Si93": [2.94, 5.83, 10.77], "Si94": [0.93, 11.26, 5.9], "Si95": [3.02, 6.6, 2.03], "Si96": [10.56, 0.88, 8.4], "Si97": [10.17, 2.49, 3.23], "Si98": [5.58, 5.83, 6.78], "Si99": [6.15, 1.7, 5.23], "Si100": [3.16, 2.26, 5.98], "Si101": [2.76, 8.93, 6.3], "Si102": [3.22, 1.8, 2.07], "Si103": [3.91, 9.25, 0.87], "Si104": [1.92, 8.78, 10.65], "Si105": [1.44, 1.59, 11.42], "Si106": [9.08, 8.95, 5.56], "Si107": [8.24, 3.81, 9.94], "Si108": [8.0, 8.72, 10.49], "Si109": [11.24, 5.53, 6.93], "Si110": [9.53, 4.71, 0.82], "O111": [4.68, 7.82, 3.71]}}, "gap_in_hse06_ev": 5.53, "gap_in_r2scan_ev": 4.51, "levels": [{"charges": "+1/0", "above_valence_edge_in_hse06_ev": null, "below_conduction_edge_in_hse06_ev": null, "notes_on_hse06": ["Here there is no value, as our model of point charges can't reliably place the carriers of charge +1."]}, {"charges": "0/−1", "above_valence_edge_in_hse06_ev": 2.12, "below_conduction_edge_in_hse06_ev": 3.41, "above_valence_edge_in_r2scan_ev": 1.36, "notes_on_hse06": ["Here a carrier lies mainly on the film's atoms beyond the defect's first neighbours at charge −1, in a trap that the film has anyway or that the defect made, or the defect has moved."]}, {"charges": "−1/−2", "above_valence_edge_in_hse06_ev": 1.27, "below_conduction_edge_in_hse06_ev": 4.26, "above_valence_edge_in_r2scan_ev": 0.68, "notes_on_hse06": ["Here a carrier lies mainly on the film's atoms beyond the defect's first neighbours at charge −1, in a trap that the film has anyway or that the defect made, or the defect has moved."]}, {"charges": "0/−2", "above_valence_edge_in_hse06_ev": 1.69, "below_conduction_edge_in_hse06_ev": 3.84, "above_valence_edge_in_r2scan_ev": 1.02}], "states_in_hse06": [{"charge": "+1", "unpaired_electrons": 1, "carriers": "bound, but perhaps away from the defect", "lowest_of_the_charges_tried_at_fermi_levels": "unknown, as one charge has no reliable energy", "bonds_of_the_added_O": "Si at 1.64, Si at 1.66, La at 2.67 Å", "O_atoms_that_moved_over_1.2_angstrom_and_may_have_moved_the_defect": 4, "new_bonds_between_anions": ["O35–O58 at 1.31 Å"], "atoms_with_most_spin": [{"atom": "O58", "spin": 0.48, "from_the_added_atom_angstrom": 6.4, "bonds": "O at 1.31, La at 2.60, La at 2.62, La at 2.68 Å"}, {"atom": "O35", "spin": 0.48, "from_the_added_atom_angstrom": 5.3, "bonds": "O at 1.31, La at 2.57, La at 2.60, La at 2.67 Å"}], "other_minima": [{"uncorrected_energy_over_this_in_hse06_ev": 0.67, "unpaired_electrons": 1}], "unpaired_electrons_tried_in_either_method": [1, 3], "starts": {"HSE06": 5, "r²SCAN": 35}, "largest_force_ev_per_angstrom": 0.039, "relaxed_positions_of_atoms_that_moved_over_0.15_angstrom": {"La1": [4.84, 4.0, 3.64], "La2": [4.63, 8.28, 8.99], "La4": [0.5, 7.82, 4.21], "La5": [5.17, 3.77, 9.18], "La6": [8.05, 10.92, 7.65], "La7": [5.89, -0.63, 11.79], "La8": [0.93, 4.58, 1.97], "La9": [8.44, 6.64, 8.37], "La10": [9.5, 0.98, 11.6], "La12": [2.31, 5.34, 6.6], "La13": [11.91, 4.04, 9.81], "La14": [10.41, 7.66, 0.65], "La15": [6.06, 6.21, 0.63], "La16": [3.13, 0.29, 8.8], "La17": [12.31, 11.75, 2.61], "La18": [9.19, 5.8, 3.87], "La20": [8.31, 10.38, 3.29], "O21": [4.6, 10.08, 1.85], "O22": [6.08, 3.93, 1.45], "O23": [2.78, 7.24, 10.23], "O24": [6.62, 9.18, 4.36], "O25": [8.47, 5.98, 1.27], "O26": [9.07, 10.5, 5.42], "O27": [0.08, 5.99, 5.48], "O28": [2.47, 9.54, 0.31], "O29": [12.03, 1.28, 7.53], "O30": [6.97, 8.25, 9.77], "O31": [4.36, 5.26, 10.84], "O32": [4.64, 1.58, 5.19], "O33": [2.2, 1.25, 0.84], "O34": [9.47, 3.37, 4.48], "O35": [11.85, 9.25, 2.07], "O36": [11.17, 8.88, 6.13], "O38": [3.9, 2.39, 7.63], "O39": [2.18, 9.5, 9.37], "O40": [0.1, 4.29, 7.33], "O41": [1.62, 1.47, 9.99], "O42": [10.88, 6.63, 8.11], "O43": [6.96, 6.5, 3.81], "O44": [-0.17, 0.5, 0.27], "O45": [4.58, 6.14, 7.96], "O46": [2.94, 8.05, 2.26], "O47": [9.43, 1.42, 7.48], "O48": [9.53, 8.14, 10.11], "O49": [12.17, 8.25, 10.89], "O50": [8.0, 9.2, 0.58], "O51": [4.68, 5.3, 5.55], "O54": [2.38, 4.82, 9.13], "O55": [4.48, 5.96, 2.38], "O56": [9.45, 5.45, 6.34], "O57": [11.72, 2.7, 3.22], "O58": [10.65, 9.78, 2.14], "O59": [1.99, 7.7, 6.96], "O60": [8.78, 8.64, 7.11], "O61": [10.58, 5.42, -0.05], "O62": [3.96, 9.6, 6.98], "O63": [8.15, 10.56, 10.2], "O64": [10.65, 1.97, 9.75], "O65": [0.33, 3.06, 0.23], "O66": [6.28, 7.3, 6.26], "O67": [1.61, 5.54, -0.01], "O68": [11.17, 6.49, 2.65], "O69": [6.85, 1.16, 6.58], "O70": [6.53, 0.49, 3.98], "O71": [4.78, 1.61, 1.69], "O72": [7.17, 5.1, 10.2], "O73": [6.75, 4.93, 7.32], "O74": [2.41, 9.27, 4.82], "O75": [7.39, 2.69, 9.12], "O76": [2.8, 0.69, 3.22], "O77": [1.41, 10.25, 7.0], "O78": [2.81, 3.41, 5.36], "O79": [9.78, 3.87, 2.02], "O80": [10.43, 10.82, 8.6], "O81": [7.1, 1.49, 0.7], "O82": [4.91, -0.76, 9.81], "O83": [2.35, 6.21, 3.98], "O84": [5.2, 2.26, 10.94], "O85": [0.24, 11.29, 4.71], "O86": [8.78, 3.4, 11.35], "O87": [2.47, 0.84, 6.16], "O89": [9.46, 8.17, 4.36], "O90": [4.9, 8.03, 11.75], "Si91": [5.83, 2.53, 0.73], "Si92": [6.21, 7.65, 4.63], "Si93": [2.82, 5.59, 10.5], "Si94": [0.98, 11.55, 6.07], "Si95": [3.59, 6.94, 3.27], "Si96": [10.69, 1.07, 8.42], "Si97": [10.1, 2.69, 3.18], "Si99": [6.3, 1.57, 5.14], "Si100": [3.41, 2.17, 6.11], "Si101": [2.51, 9.11, 6.42], "Si103": [3.73, 8.92, 1.13], "Si104": [1.92, 8.58, 10.65], "Si105": [1.04, 1.38, 11.47], "Si106": [9.62, 9.01, 5.76], "Si108": [8.21, 8.96, 10.59], "Si109": [11.01, 5.57, 6.87], "Si110": [9.35, 4.74, 0.73], "O111": [4.6, 7.78, 4.25]}}, {"charge": "0", "unpaired_electrons": 0, "carriers": "on or beside the defect", "lowest_of_the_charges_tried_at_fermi_levels": "unknown, as one charge has no reliable energy", "formation_energy_in_hse06_ev": -0.23, "formation_energy_in_r2scan_ev": -0.37, "bonds_of_the_added_O": "Si at 1.63, Si at 1.66, La at 2.71 Å", "O_atoms_that_moved_over_1.2_angstrom_and_may_have_moved_the_defect": 4, "new_bonds_between_anions": ["O35–O58 at 1.45 Å"], "other_minima": [{"uncorrected_energy_over_this_in_hse06_ev": 0.09, "unpaired_electrons": 0}, {"uncorrected_energy_over_this_in_hse06_ev": 0.1, "unpaired_electrons": 0, "carriers": "some trapped elsewhere in the film"}, {"uncorrected_energy_over_this_in_hse06_ev": 0.34, "unpaired_electrons": 0}], "unpaired_electrons_tried_in_either_method": [0, 2], "starts": {"HSE06": 4, "r²SCAN": 34}, "largest_force_ev_per_angstrom": 0.027, "relaxed_positions_of_atoms_that_moved_over_0.15_angstrom": {"La1": [4.81, 3.95, 3.64], "La2": [4.63, 8.26, 9.09], "La3": [4.38, 10.41, 4.16], "La5": [5.18, 3.81, 9.15], "La6": [8.05, 10.96, 7.7], "La7": [5.92, -0.71, 11.89], "La8": [0.9, 4.53, 1.98], "La9": [8.44, 6.61, 8.45], "La10": [9.48, 1.0, 11.58], "La12": [2.29, 5.36, 6.55], "La13": [11.93, 4.07, 9.84], "La14": [10.47, 7.77, 0.79], "La15": [6.08, 6.18, 0.72], "La16": [3.18, 0.29, 8.86], "La17": [12.23, 11.57, 2.54], "La18": [9.16, 5.75, 3.88], "La20": [8.4, 10.31, 3.29], "O21": [4.57, 10.04, 1.9], "O22": [6.01, 3.89, 1.44], "O23": [2.76, 7.23, 10.29], "O24": [6.59, 9.11, 4.18], "O25": [8.49, 5.98, 1.28], "O26": [8.99, 10.43, 5.49], "O27": [0.09, 6.03, 5.53], "O28": [2.48, 9.54, 0.33], "O29": [12.06, 1.27, 7.51], "O30": [6.97, 8.22, 9.86], "O31": [4.41, 5.31, 10.81], "O32": [4.66, 1.57, 5.17], "O33": [2.12, 1.21, 0.86], "O34": [9.5, 3.32, 4.48], "O35": [11.93, 9.17, 2.15], "O36": [11.11, 8.87, 6.18], "O38": [3.95, 2.35, 7.64], "O39": [2.2, 9.51, 9.41], "O40": [0.11, 4.3, 7.35], "O41": [1.63, 1.46, 9.99], "O42": [10.86, 6.62, 8.16], "O43": [6.87, 6.44, 3.57], "O44": [-0.22, 0.47, 0.21], "O45": [4.68, 6.23, 7.92], "O46": [2.89, 8.02, 2.27], "O47": [9.46, 1.42, 7.47], "O48": [9.54, 8.12, 10.19], "O49": [12.16, 8.25, 10.89], "O50": [7.98, 9.24, 0.64], "O51": [4.69, 5.24, 5.56], "O54": [2.43, 4.83, 9.13], "O55": [4.36, 5.88, 2.37], "O56": [9.46, 5.42, 6.37], "O57": [11.74, 2.62, 3.18], "O58": [10.6, 9.63, 2.48], "O59": [2.01, 7.69, 7.09], "O60": [8.75, 8.65, 7.28], "O61": [10.65, 5.47, -0.01], "O62": [3.98, 9.58, 7.05], "O63": [8.16, 10.54, 10.22], "O65": [0.28, 3.04, 0.22], "O66": [6.4, 7.21, 6.08], "O67": [1.67, 5.46, 0.0], "O68": [11.12, 6.43, 2.72], "O69": [6.86, 1.17, 6.58], "O70": [6.56, 0.45, 3.99], "O71": [4.71, 1.55, 1.63], "O72": [7.17, 5.07, 10.22], "O73": [6.77, 4.91, 7.31], "O74": [2.44, 9.2, 4.9], "O76": [2.77, 0.61, 3.22], "O77": [1.42, 10.23, 7.03], "O78": [2.8, 3.38, 5.4], "O79": [9.82, 3.88, 2.04], "O80": [10.45, 10.84, 8.62], "O81": [7.03, 1.5, 0.61], "O82": [4.93, -0.78, 9.9], "O83": [2.29, 6.19, 4.02], "O84": [5.1, 2.32, 10.89], "O85": [0.29, 11.24, 4.71], "O86": [8.83, 3.42, 11.37], "O87": [2.51, 0.8, 6.18], "O89": [9.29, 8.01, 4.56], "O90": [4.9, 8.0, 11.82], "Si91": [5.74, 2.51, 0.67], "Si92": [6.21, 7.58, 4.47], "Si93": [2.85, 5.58, 10.52], "Si94": [1.02, 11.52, 6.07], "Si95": [3.52, 6.89, 3.28], "Si96": [10.72, 1.08, 8.41], "Si97": [10.13, 2.66, 3.16], "Si99": [6.32, 1.55, 5.12], "Si100": [3.43, 2.14, 6.13], "Si101": [2.54, 9.08, 6.5], "Si102": [3.12, 1.66, 2.05], "Si103": [3.71, 8.89, 1.17], "Si104": [1.91, 8.59, 10.68], "Si105": [1.0, 1.36, 11.46], "Si106": [9.53, 8.94, 5.87], "Si108": [8.23, 8.94, 10.64], "Si109": [11.01, 5.58, 6.9], "Si110": [9.41, 4.78, 0.74], "O111": [4.57, 7.71, 4.23]}}, {"charge": "−1", "unpaired_electrons": 1, "carriers": "some trapped elsewhere in the film", "lowest_of_the_charges_tried_at_fermi_levels": "unknown, as one charge has no reliable energy", "formation_energy_in_hse06_ev": 1.89, "formation_energy_in_r2scan_ev": 1.0, "correction_included_in_hse06_ev": 0.03, "bonds_of_the_added_O": "Si at 1.64, Si at 1.67, La at 2.65 Å", "O_atoms_that_moved_over_1.2_angstrom_and_may_have_moved_the_defect": 3, "atoms_with_most_spin": [{"atom": "O58", "spin": 0.76, "from_the_added_atom_angstrom": 6.0, "bonds": "La at 2.45, La at 2.52, La at 2.55 Å"}, {"atom": "O50", "spin": 0.19, "from_the_added_atom_angstrom": 4.8, "bonds": "Si at 1.63, La at 2.56, La at 2.75 Å"}], "other_minima": [{"uncorrected_energy_over_this_in_hse06_ev": 0.86, "unpaired_electrons": 1, "carriers": "on or beside the defect"}, {"uncorrected_energy_over_this_in_hse06_ev": 3.03, "unpaired_electrons": 1, "carriers": "on or beside the defect"}], "unpaired_electrons_tried_in_either_method": [1], "starts": {"HSE06": 4, "r²SCAN": 35}, "largest_force_ev_per_angstrom": 0.026, "relaxed_positions_of_atoms_that_moved_over_0.15_angstrom": {"La1": [4.89, 3.96, 3.56], "La2": [4.52, 8.23, 9.0], "La3": [4.44, 10.41, 4.17], "La4": [0.45, 7.94, 4.06], "La5": [5.21, 3.84, 9.17], "La6": [8.05, 10.86, 7.69], "La7": [5.89, -0.74, 11.91], "La8": [0.93, 4.54, 2.0], "La9": [8.48, 6.54, 8.35], "La10": [9.45, 0.77, 11.63], "La12": [2.35, 5.39, 6.52], "La13": [11.9, 4.06, 9.83], "La15": [6.15, 6.31, 0.65], "La16": [3.21, 0.33, 8.89], "La17": [12.3, 11.46, 2.53], "La18": [9.23, 5.75, 3.86], "La20": [8.53, 10.4, 3.35], "O21": [4.54, 10.0, 1.91], "O22": [6.04, 3.92, 1.35], "O23": [2.65, 7.26, 10.27], "O24": [6.68, 9.16, 4.27], "O26": [9.14, 10.45, 5.55], "O27": [0.15, 6.05, 5.5], "O28": [2.33, 9.53, 0.43], "O29": [12.01, 1.25, 7.57], "O31": [4.45, 5.43, 10.75], "O32": [4.69, 1.55, 5.19], "O33": [2.21, 1.22, 0.84], "O34": [9.58, 3.31, 4.49], "O35": [11.25, 9.4, 2.52], "O36": [11.25, 8.85, 6.15], "O37": [2.93, 3.22, 2.45], "O38": [4.02, 2.38, 7.65], "O39": [2.15, 9.57, 9.46], "O40": [0.18, 4.28, 7.31], "O41": [1.64, 1.46, 9.99], "O42": [10.94, 6.58, 8.14], "O43": [6.98, 6.5, 3.63], "O44": [-0.16, 0.53, 0.27], "O45": [4.63, 6.13, 7.84], "O46": [2.88, 8.0, 2.3], "O47": [9.42, 1.38, 7.57], "O48": [9.41, 8.0, 10.15], "O50": [7.37, 8.75, 0.33], "O51": [4.77, 5.28, 5.44], "O54": [2.4, 4.84, 9.2], "O55": [4.48, 5.95, 2.36], "O56": [9.53, 5.39, 6.34], "O57": [11.82, 2.56, 3.16], "O58": [9.13, 10.08, 1.0], "O59": [2.14, 7.74, 7.14], "O60": [8.91, 8.61, 7.25], "O61": [10.67, 5.48, -0.02], "O62": [4.0, 9.67, 7.01], "O63": [8.01, 10.38, 10.19], "O64": [10.68, 1.96, 9.82], "O65": [0.41, 3.11, 0.21], "O66": [6.41, 7.23, 6.13], "O67": [1.79, 5.52, 0.13], "O68": [11.17, 6.44, 2.7], "O69": [6.92, 1.12, 6.55], "O70": [6.58, 0.46, 3.95], "O71": [4.76, 1.59, 1.66], "O72": [7.24, 5.09, 10.22], "O73": [6.79, 4.89, 7.27], "O74": [2.46, 9.23, 4.88], "O76": [2.83, 0.61, 3.22], "O77": [1.43, 10.26, 7.04], "O78": [2.88, 3.41, 5.41], "O80": [10.42, 10.8, 8.72], "O81": [7.02, 1.5, 0.54], "O82": [4.88, -0.84, 9.93], "O83": [2.39, 6.17, 4.03], "O84": [5.04, 2.31, 10.88], "O85": [0.3, 11.32, 4.73], "O86": [8.88, 3.4, 11.4], "O87": [2.5, 0.87, 6.24], "O88": [9.4, 4.35, 8.94], "O89": [9.42, 8.06, 4.51], "O90": [4.75, 8.03, 11.73], "Si91": [5.75, 2.52, 0.63], "Si92": [6.28, 7.63, 4.52], "Si93": [2.85, 5.63, 10.55], "Si94": [1.01, 11.57, 6.1], "Si95": [3.6, 6.9, 3.29], "Si96": [10.69, 1.05, 8.5], "Si97": [10.21, 2.64, 3.17], "Si98": [5.66, 5.85, 6.63], "Si99": [6.35, 1.54, 5.11], "Si100": [3.48, 2.16, 6.15], "Si101": [2.55, 9.14, 6.48], "Si103": [3.64, 8.89, 1.17], "Si104": [1.84, 8.63, 10.71], "Si105": [1.06, 1.4, 11.48], "Si106": [9.67, 8.94, 5.85], "Si109": [11.08, 5.57, 6.86], "O111": [4.65, 7.77, 4.22]}}, {"charge": "−2", "unpaired_electrons": 0, "lowest_of_the_charges_tried_at_fermi_levels": "unknown, as one charge has no reliable energy", "formation_energy_in_hse06_ev": 3.16, "formation_energy_in_r2scan_ev": 1.68, "correction_included_in_hse06_ev": 0.12, "bonds_of_the_added_O": "Si at 1.64, Si at 1.67, La at 2.63 Å", "O_atoms_that_moved_over_1.2_angstrom_and_may_have_moved_the_defect": 4, "unpaired_electrons_tried_in_either_method": [0], "starts": {"HSE06": 2, "r²SCAN": 19}, "largest_force_ev_per_angstrom": 0.04, "relaxed_positions_of_atoms_that_moved_over_0.15_angstrom": {"La1": [4.85, 3.88, 3.52], "La2": [4.52, 8.2, 9.16], "La3": [4.41, 10.41, 4.26], "La4": [0.51, 7.98, 4.03], "La5": [5.24, 3.9, 9.1], "La6": [8.07, 10.76, 7.65], "La7": [6.18, -0.97, 12.27], "La8": [0.91, 4.57, 1.96], "La9": [8.52, 6.49, 8.25], "La10": [9.36, 0.65, 11.71], "La12": [2.38, 5.45, 6.54], "La14": [10.21, 8.06, 0.86], "La15": [6.15, 6.27, 0.67], "La16": [3.46, 0.4, 9.32], "La17": [12.27, 11.49, 2.53], "La18": [9.27, 5.82, 3.84], "La20": [8.62, 10.52, 3.37], "O21": [4.51, 9.94, 2.04], "O22": [5.87, 3.84, 1.19], "O23": [2.54, 7.29, 10.36], "O24": [6.71, 9.27, 4.4], "O26": [9.3, 10.47, 5.61], "O27": [0.18, 6.07, 5.46], "O28": [2.26, 9.49, 0.59], "O29": [11.92, 1.26, 7.5], "O30": [6.94, 8.15, 9.08], "O31": [4.47, 5.56, 10.61], "O32": [4.71, 1.52, 5.23], "O33": [2.13, 1.2, 0.81], "O34": [9.58, 3.37, 4.48], "O35": [11.2, 9.45, 2.52], "O36": [11.36, 8.81, 6.16], "O37": [2.89, 3.16, 2.43], "O38": [4.1, 2.26, 7.74], "O39": [2.17, 9.65, 9.63], "O40": [0.22, 4.25, 7.25], "O41": [1.59, 1.49, 9.98], "O42": [10.99, 6.53, 8.12], "O43": [7.08, 6.7, 3.49], "O44": [-0.22, 0.52, 0.27], "O45": [4.66, 6.16, 7.74], "O46": [2.86, 7.96, 2.44], "O47": [9.34, 1.38, 7.66], "O48": [9.42, 7.99, 10.04], "O49": [12.01, 8.42, 11.02], "O50": [7.27, 8.39, 0.03], "O51": [4.86, 5.31, 5.32], "O53": [9.68, 1.29, 2.68], "O54": [2.37, 4.9, 9.17], "O55": [4.5, 5.92, 2.43], "O56": [9.57, 5.37, 6.31], "O57": [11.85, 2.61, 3.2], "O58": [8.72, 10.31, 1.13], "O59": [2.19, 7.78, 7.36], "O60": [9.03, 8.57, 7.22], "O61": [10.71, 5.52, -0.06], "O62": [4.02, 9.74, 7.25], "O63": [8.0, 10.29, 10.12], "O64": [10.69, 1.92, 9.83], "O65": [0.35, 3.11, 0.21], "O66": [6.56, 7.18, 6.06], "O67": [1.92, 5.42, 0.16], "O68": [11.18, 6.52, 2.66], "O69": [7.0, 1.05, 6.42], "O70": [6.54, 0.5, 3.81], "O71": [4.68, 1.5, 1.54], "O72": [7.27, 5.12, 10.18], "O73": [6.79, 4.84, 7.22], "O74": [2.55, 9.19, 5.07], "O75": [7.33, 2.71, 9.22], "O76": [2.8, 0.57, 3.2], "O77": [1.42, 10.28, 7.14], "O78": [2.99, 3.43, 5.55], "O79": [9.97, 3.94, 2.05], "O80": [10.43, 10.76, 8.68], "O81": [6.91, 1.48, 0.37], "O82": [4.94, -0.99, 10.33], "O83": [2.45, 6.17, 4.14], "O84": [4.84, 2.23, 10.73], "O85": [0.39, 11.22, 4.74], "O86": [8.89, 3.43, 11.4], "O87": [2.49, 0.88, 6.23], "O88": [9.4, 4.3, 8.9], "O89": [9.51, 8.1, 4.5], "O90": [4.69, 7.94, 11.88], "Si91": [5.6, 2.43, 0.47], "Si92": [6.37, 7.72, 4.5], "Si93": [2.85, 5.66, 10.53], "Si94": [1.03, 11.54, 6.14], "Si95": [3.66, 6.88, 3.39], "Si96": [10.67, 1.02, 8.51], "Si97": [10.25, 2.72, 3.18], "Si98": [5.71, 5.85, 6.54], "Si99": [6.36, 1.52, 5.03], "Si100": [3.53, 2.12, 6.24], "Si101": [2.59, 9.19, 6.69], "Si102": [3.12, 1.62, 2.02], "Si103": [3.59, 8.86, 1.29], "Si104": [1.78, 8.68, 10.83], "Si105": [0.97, 1.4, 11.45], "Si106": [9.8, 8.95, 5.84], "Si108": [7.97, 8.66, 10.25], "Si109": [11.12, 5.55, 6.82], "O111": [4.72, 7.8, 4.23]}}]}